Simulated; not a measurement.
{"series": "A molecule breaks one of a surface atom's bonds (the etchant: HF; the proton's relay: H₂O; the surface: α-cristobalite SiO₂(101) with 4.9 single silanols per nm²; the site: 1; the atom's end groups at first: F; the reacting element: Sn; the kind of bond: one to the solid; the earlier steps' gas: HF)", "what_changes": "the number of earlier steps on that atom", "about": "These values are gathered from the members' own records, and the series may have further members that aren't given here. A pair of members is compared in the methods that have both. The methods disagree on it if two put it in opposite orders, each by more than any stated margin, and it's otherwise too close to tell if one is within that margin. Signs are counted likewise. A percentage is null where the mean size is within the margin. Agreement between methods doesn't show that they're right.", "quantities": [{"quantity": "the adsorption energy, in eV", "methods_and_checks": [{"for": ["0, (*O)₃SnF, bond to *O (a back bond)", "2, (*O)SnF₃, bond to *O (a back bond)"], "about": "Plane-wave PAW DFT on slabs in VASP 6.6.1, with no zero-point terms. A learned potential proposed the structures, r²SCAN+rVV10 converged them, and any other method is a single point on those. Where 17 saddles from the same search were set against experiments, mostly for small molecules on silicon and metals, r²SCAN+rVV10's energy from the gas was off by 0.38 eV on average (70% of their mean size), and too low in 16. Against seven measured activation energies of eliminations from silanes, halodisilanes and germanes in the gas, r²SCAN+rVV10 with zero-point terms was off by 0.18 eV on average (8%), and missed our mark on the changes between like reactions (0.28 eV off, or about 100% of their mean size). On those molecules ωB97M-V (7%) and CCSD(T) (5%) met our marks. The highest step of one atom's removal didn't predict the measured activation energies of eight whole etches of Si and SiO₂, and missed our mark. Three of those, all by halogens or their atoms, had a stage for which no path to a stable product was found, and the other five were off by 0.8 eV on average (about 80%). These checks, and any counts of repeated searches, are from calculations in our DFT code, another code. The quickest 26 of 28 steps that were searched afresh in both codes had the same sort of outcome, though in one a search found only a part of the path. Their r²SCAN+rVV10 barriers and other energies differed by a mean 0.018 eV (under 2%), and by at most 0.05 eV but for two reaction energies (0.13 and 0.28 eV), whose searches probably found different products. The other 2 weren't compared. RPBE has no dispersion term, so can put a state that dispersion binds, as it does a large adsorbed molecule, far too high. The methods' agreement is therefore also counted without it. A value “on a cluster” is a hybrid's on the slab, corrected to the named method on a cluster that is cut from it, and so isn't independent of that hybrid's."}, {"for": ["1, (*O)₂SnF₂, bond to *O (a back bond)"], "about": "Plane-wave PAW DFT on slabs in VASP 6.6.1, with no zero-point terms. A learned potential proposed the structures, r²SCAN+rVV10 converged them, and any other method is a single point on those. Where 17 saddles from the same search were set against experiments, mostly for small molecules on silicon and metals, r²SCAN+rVV10's energy from the gas was off by 0.38 eV on average (70% of their mean size), and too low in 16. Against seven measured activation energies of eliminations from silanes, halodisilanes and germanes in the gas, r²SCAN+rVV10 with zero-point terms was off by 0.18 eV on average (8%), and missed our mark on the changes between like reactions (0.28 eV off, or about 100% of their mean size). On those molecules ωB97M-V (7%) and CCSD(T) (5%) met our marks. The highest step of one atom's removal didn't predict the measured activation energies of eight whole etches of Si and SiO₂, and missed our mark. Three of those, all by halogens or their atoms, had a stage for which no path to a stable product was found, and the other five were off by 0.8 eV on average (about 80%). These checks, and any counts of repeated searches, are from calculations in our DFT code, another code. The quickest 26 of 28 steps that were searched afresh in both codes had the same sort of outcome, though in one a search found only a part of the path. Their r²SCAN+rVV10 barriers and other energies differed by a mean 0.018 eV (under 2%), and by at most 0.05 eV but for two reaction energies (0.13 and 0.28 eV), whose searches probably found different products. The other 2 weren't compared. RPBE has no dispersion term, so can put a state that dispersion binds, as it does a large adsorbed molecule, far too high. The methods' agreement is therefore also counted without it."}], "members": [{"member": "0, (*O)₃SnF, bond to *O (a back bond)", "note": "The bond may stay as a dative one, so this is an addition across it.", "r²SCAN+rVV10": -1.84, "CCSD(T) on a cluster": -1.53, "HSE06-D3(BJ)": -1.49, "rev-vdW-DF2": -1.5, "RPBE": -0.55, "ωB97M-V on a cluster": -1.66}, {"member": "1, (*O)₂SnF₂, bond to *O (a back bond)", "note": "Its own record lists a doubt. Its path starts with one bond already parted, for which no saddle was located. The bond may stay as a dative one, so this is an addition across it.", "r²SCAN+rVV10": -1.91, "HSE06-D3(BJ)": -1.63, "rev-vdW-DF2": -1.65, "RPBE": -0.79}, {"member": "2, (*O)SnF₃, bond to *O (a back bond)", "note": "Its own record lists a doubt. Its path starts with one bond already parted, for which no saddle was located. In its adsorbed complex a proton is shared or has passed to a base.", "r²SCAN+rVV10": -1.75, "HSE06-D3(BJ)": -1.59, "rev-vdW-DF2": -1.63, "RPBE": -0.97, "ωB97M-V on a cluster": -1.49}], "agreement": {"margin": 0.03, "all methods but CCSD(T) on a cluster and RPBE and ωB97M-V on a cluster": {"on_each_member's_sign": {"agree": 3, "disagree": 0}, "on_each_pair's_order": {"agree": 1, "disagree": 1, "too_close_to_tell": 1}}, "all methods": {"on_each_member's_sign": {"agree": 3, "disagree": 0}, "on_each_pair's_order": {"agree": 1, "disagree": 2}}, "HSE06-D3(BJ) against r²SCAN+rVV10": {"on_each_member's_sign": {"agree": 3, "disagree": 0}, "on_each_pair's_order": {"agree": 2, "disagree": 1}, "mean_difference": 0.263, "mean_absolute_difference_as_percent_of_the_mean_size": 14.4, "mean_absolute_difference_in_changes_between_members_as_percent_of_their_mean_size": 118.8}, "rev-vdW-DF2 against r²SCAN+rVV10": {"on_each_member's_sign": {"agree": 3, "disagree": 0}, "on_each_pair's_order": {"agree": 1, "disagree": 1, "too_close_to_tell": 1}, "mean_difference": 0.24, "mean_absolute_difference_as_percent_of_the_mean_size": 13.1, "mean_absolute_difference_in_changes_between_members_as_percent_of_their_mean_size": 137.5}, "RPBE against r²SCAN+rVV10": {"on_each_member's_sign": {"agree": 3, "disagree": 0}, "on_each_pair's_order": {"agree": 1, "disagree": 2}, "mean_difference": 1.06, "mean_absolute_difference_as_percent_of_the_mean_size": 58.0, "mean_absolute_difference_in_changes_between_members_as_percent_of_their_mean_size": 318.8}, "ωB97M-V on a cluster against r²SCAN+rVV10": {"on_each_member's_sign": {"agree": 2, "disagree": 0}, "on_each_pair's_order": {"agree": 1, "disagree": 0}, "mean_difference": 0.22, "mean_absolute_difference_as_percent_of_the_mean_size": 12.3, "mean_absolute_difference_in_changes_between_members_as_percent_of_their_mean_size": 88.9}}}, {"quantity": "the reaction energy, in eV", "methods_and_checks": [{"for": ["0, (*O)₃SnF, bond to *O (a back bond)", "2, (*O)SnF₃, bond to *O (a back bond)"], "about": "Plane-wave PAW DFT on slabs in VASP 6.6.1, with no zero-point terms. A learned potential proposed the structures, r²SCAN+rVV10 converged them, and any other method is a single point on those. Where 17 saddles from the same search were set against experiments, mostly for small molecules on silicon and metals, r²SCAN+rVV10's energy from the gas was off by 0.38 eV on average (70% of their mean size), and too low in 16. Against seven measured activation energies of eliminations from silanes, halodisilanes and germanes in the gas, r²SCAN+rVV10 with zero-point terms was off by 0.18 eV on average (8%), and missed our mark on the changes between like reactions (0.28 eV off, or about 100% of their mean size). On those molecules ωB97M-V (7%) and CCSD(T) (5%) met our marks. The highest step of one atom's removal didn't predict the measured activation energies of eight whole etches of Si and SiO₂, and missed our mark. Three of those, all by halogens or their atoms, had a stage for which no path to a stable product was found, and the other five were off by 0.8 eV on average (about 80%). These checks, and any counts of repeated searches, are from calculations in our DFT code, another code. The quickest 26 of 28 steps that were searched afresh in both codes had the same sort of outcome, though in one a search found only a part of the path. Their r²SCAN+rVV10 barriers and other energies differed by a mean 0.018 eV (under 2%), and by at most 0.05 eV but for two reaction energies (0.13 and 0.28 eV), whose searches probably found different products. The other 2 weren't compared. RPBE has no dispersion term, so can put a state that dispersion binds, as it does a large adsorbed molecule, far too high. The methods' agreement is therefore also counted without it. A value “on a cluster” is a hybrid's on the slab, corrected to the named method on a cluster that is cut from it, and so isn't independent of that hybrid's."}, {"for": ["1, (*O)₂SnF₂, bond to *O (a back bond)"], "about": "Plane-wave PAW DFT on slabs in VASP 6.6.1, with no zero-point terms. A learned potential proposed the structures, r²SCAN+rVV10 converged them, and any other method is a single point on those. Where 17 saddles from the same search were set against experiments, mostly for small molecules on silicon and metals, r²SCAN+rVV10's energy from the gas was off by 0.38 eV on average (70% of their mean size), and too low in 16. Against seven measured activation energies of eliminations from silanes, halodisilanes and germanes in the gas, r²SCAN+rVV10 with zero-point terms was off by 0.18 eV on average (8%), and missed our mark on the changes between like reactions (0.28 eV off, or about 100% of their mean size). On those molecules ωB97M-V (7%) and CCSD(T) (5%) met our marks. The highest step of one atom's removal didn't predict the measured activation energies of eight whole etches of Si and SiO₂, and missed our mark. Three of those, all by halogens or their atoms, had a stage for which no path to a stable product was found, and the other five were off by 0.8 eV on average (about 80%). These checks, and any counts of repeated searches, are from calculations in our DFT code, another code. The quickest 26 of 28 steps that were searched afresh in both codes had the same sort of outcome, though in one a search found only a part of the path. Their r²SCAN+rVV10 barriers and other energies differed by a mean 0.018 eV (under 2%), and by at most 0.05 eV but for two reaction energies (0.13 and 0.28 eV), whose searches probably found different products. The other 2 weren't compared. RPBE has no dispersion term, so can put a state that dispersion binds, as it does a large adsorbed molecule, far too high. The methods' agreement is therefore also counted without it."}], "members": [{"member": "0, (*O)₃SnF, bond to *O (a back bond)", "note": "The bond may stay as a dative one, so this is an addition across it. It's to the lowest product found, which is at another bond or site than the path. The path's own is -0.90 eV in r²SCAN+rVV10.", "r²SCAN+rVV10": -0.99, "HSE06-D3(BJ)": -0.8, "rev-vdW-DF2": -0.81, "RPBE": -0.46}, {"member": "1, (*O)₂SnF₂, bond to *O (a back bond)", "note": "Its own record lists a doubt. The bond may stay as a dative one, so this is an addition across it.", "r²SCAN+rVV10": -0.89, "HSE06-D3(BJ)": -0.7, "rev-vdW-DF2": -0.72, "RPBE": -0.45}, {"member": "2, (*O)SnF₃, bond to *O (a back bond)", "note": "Its own record lists a doubt. In its adsorbed complex a proton is shared or has passed to a base. It's to the lowest product found. The path's own is +1.21 eV in r²SCAN+rVV10.", "r²SCAN+rVV10": 1.05, "HSE06-D3(BJ)": 0.96, "rev-vdW-DF2": 0.73, "RPBE": -0.19}], "agreement": {"margin": 0.03, "all methods but RPBE": {"on_each_member's_sign": {"agree": 3, "disagree": 0}, "on_each_pair's_order": {"agree": 3, "disagree": 0}}, "all methods": {"on_each_member's_sign": {"agree": 2, "disagree": 1}, "on_each_pair's_order": {"agree": 2, "disagree": 0, "too_close_to_tell": 1}}, "HSE06-D3(BJ) against r²SCAN+rVV10": {"on_each_member's_sign": {"agree": 3, "disagree": 0}, "on_each_pair's_order": {"agree": 3, "disagree": 0}, "mean_difference": 0.0967, "mean_absolute_difference_as_percent_of_the_mean_size": 16.0, "mean_absolute_difference_in_changes_between_members_as_percent_of_their_mean_size": 13.7}, "rev-vdW-DF2 against r²SCAN+rVV10": {"on_each_member's_sign": {"agree": 3, "disagree": 0}, "on_each_pair's_order": {"agree": 3, "disagree": 0}, "mean_difference": 0.01, "mean_absolute_difference_as_percent_of_the_mean_size": 22.9, "mean_absolute_difference_in_changes_between_members_as_percent_of_their_mean_size": 24.5}, "RPBE against r²SCAN+rVV10": {"on_each_member's_sign": {"agree": 2, "disagree": 1}, "on_each_pair's_order": {"agree": 2, "disagree": 0, "too_close_to_tell": 1}, "mean_difference": -0.09, "mean_absolute_difference_as_percent_of_the_mean_size": 75.4, "mean_absolute_difference_in_changes_between_members_as_percent_of_their_mean_size": 86.8}}}]}